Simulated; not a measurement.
{"formula": "Ni2In3", "space_group": "P-3m1", "property": "lattice thermal conductivity", "of": {"temperature_K": 600}, "method": {"name": "the phonons' Boltzmann equation with three-phonon, four-phonon and isotope scattering but none by electrons, and wave-like tunnelling between branches, on forces from r²SCAN", "program": "The DFT code, phono3py 4.13 and FourPhonon 1.3, with our own scripts for the force constants", "known_error": "In our test on six metals, against the lattice's part in published calculations that have the electrons' scattering, three came within 15% and three were about 2 to 4 times too high, and four carbides and nitrides that we checked for their high values were 4 to 9 times too high."}, "notes": ["The conductivity is a mean over directions, for the perfect lattice as it is at 0 K, whether or not that survives to this temperature.", "The force constants were fitted to the forces in 114 randomly displaced supercells, without the long-range forces of Born charges, which need a gap.", "In r²SCAN the crystal has no gap, or one of under 0.1 eV. Heat that electrons carry, which is most of a good metal's, is left out, and so is their scattering of phonons. In our test, InAs, InSb and black phosphorus, whose calculated gaps are under 0.1 eV, came within 13% of their measured conductivities. Cu, TiC and θ-TaN came within 15% of the lattice's part in published calculations that have that scattering, but W was 4 times as high. Al was about 2 to 3.5 times as high as published even without it.", "The strongest bonds set the cubic forces' share, which says little of a loosely held atom.", "The carriers' medians are weighted by the heat that each mode carries, and that of the free path needn't be the product of the other two. These medians follow whichever modes still carry the heat, so more scattering can raise them.", "Branches are counted from the lowest at each wavevector.", "The phonons' mesh has 2,475 wavevectors, and a listed mode's share of the heat is that of all its equivalent wavevectors together. The modes nearest Γ also stand for the longer waves that the mesh misses, so their shares, and those of the lowest frequencies, depend on the mesh.", "Tunnelling between branches is in the conductivity, and is left out of the shares of the heat and of the medians. Tunnelling isn't calculated again for any figure in grains, with one isotope or without four-phonon scattering.", "The grains' walls are taken to scatter every phonon.", "The heat capacity and the diffusivity too are the vibrations' alone.", "The supercells' electrons are smeared by 0.2 eV, which weakens any anomaly that comes from the Fermi surface.", "Wavevectors q are in the reciprocal axes of the conventional cell."], "caution": "Some of these results are doubtful; see the notes after them.", "structure": {"cell": {"a": 4.384, "c": 5.286}, "sites": [["Ni", "2d", "1/3", "2/3", 0.1413], ["In", "1a", 0, 0, 0], ["In", "2d", "1/3", "2/3", 0.6466]], "relaxed_in": "r²SCAN", "starting_structure": "a measured one from the Crystallography Open Database"}, "values": {"conductivity_W_per_m_K": 1.7, "conductivity_by_axis_W_per_m_K": {"a": 1.5, "b": 1.5, "c": 2.1}, "isotopically_pure_conductivity_W_per_m_K": 1.7, "conductivity_in_100_nm_grains_W_per_m_K": 1.4, "lattice_thermal_diffusivity_mm2_per_s": 0.72, "isochoric_heat_capacity_MJ_per_m3_K": 2.33, "heat_carriers": {"median_free_path_nm": 9.4, "median_speed_km_per_s": 2.2, "median_lifetime_ps": 3.8, "percent_of_heat_capacity_that_carries_half_the_heat": 1.1}, "frequency_below_which_heat_is_carried_cm-1": {"50%": 57, "90%": 138}, "percent_of_heat_by_frequency_cm-1": {"0 to 20": 9, "20 to 40": 26, "40 to 60": 19, "60 to 80": 13, "80 to 100": 9, "100 to 120": 7, "120 to 140": 6, "140 to 160": 4, "160 to 180": 2, "over 180": 4}, "percent_of_heat_by_branch": {"1": 19, "2": 24, "3": 30, "4": 4, "5": 6, "6": 3, "7 to 15": 14}, "modes_that_carry_the_most_heat": [{"branch": 3, "at": "q = (1/15, 0, 0)", "equivalent_wavevectors": 6, "frequency_cm-1": 26, "speed_km_per_s": 4.3, "lifetime_ps": 18, "percent_of_heat": 4.6}, {"branch": 3, "at": "q = (1/15, 0, 1/11)", "equivalent_wavevectors": 6, "frequency_cm-1": 38, "speed_km_per_s": 4.5, "lifetime_ps": 13, "percent_of_heat": 3.3}, {"branch": 2, "at": "q = (1/15, 0, 0)", "equivalent_wavevectors": 6, "frequency_cm-1": 15, "speed_km_per_s": 2.5, "lifetime_ps": 32, "percent_of_heat": 2.9}, {"branch": 1, "at": "q = (1/15, 0, 0)", "equivalent_wavevectors": 6, "frequency_cm-1": 13, "speed_km_per_s": 2.2, "lifetime_ps": 38, "percent_of_heat": 2.6}, {"branch": 3, "at": "q = (0, 1/15, 1/11)", "equivalent_wavevectors": 6, "frequency_cm-1": 37, "speed_km_per_s": 4.4, "lifetime_ps": 8.9, "percent_of_heat": 2.2}, {"branch": 3, "at": "q = (1/15, 1/15, 1/11)", "equivalent_wavevectors": 12, "frequency_cm-1": 51, "speed_km_per_s": 4.2, "lifetime_ps": 5.7, "percent_of_heat": 2.0}, {"branch": 1, "at": "q = (0, 1/15, 1/11)", "equivalent_wavevectors": 6, "frequency_cm-1": 20, "speed_km_per_s": 2.4, "lifetime_ps": 25, "percent_of_heat": 1.8}, {"branch": 3, "at": "q = (0, 0, 1/11)", "equivalent_wavevectors": 2, "frequency_cm-1": 28, "speed_km_per_s": 4.8, "lifetime_ps": 13, "percent_of_heat": 1.5}], "heat_capacity_weighted_anharmonic_linewidth_percent_of_frequency": 5.8, "cubic_forces_at_classical_thermal_displacements_percent_of_harmonic": 28, "four_phonon_percent_of_heat_carrying_phonons_scattering": 13, "tunnelling_percent_of_conductivity": 13}, "ground_state": {"method": "r²SCAN", "program": "dft", "energy_above_hull_meV_per_atom": 0, "magnetic_order": "none"}, "notes_on_the_results": {"notes": ["The conductivity would be 15% higher without four-phonon scattering, and 1% lower in the relaxation-time approximation.", "Our own correction for the longest sound waves, which phono3py's mesh samples poorly, gives 9% of the conductivity.", "At 600 K its phonons are strongly damped. Heat then also shifts their frequencies, which is left out, and can change the value by a third or more.", "A separate calculation of its harmonic spectrum, by frozen waves, found no imaginary mode at its own wavevectors."]}, "run_times": {"this_property": ["Drawing of randomly displaced supercells: 1 s on 4 vCPUs (Intel Xeon).", "r²SCAN single point, 118 runs: from 9 s (20 atoms, 48 k-points) to 90 s (30 atoms, 36 k-points) on 16 vCPUs, summing to 50 min.", "phono3py and FourPhonon, phonon Boltzmann transport with three-phonon scattering and randomly sampled four-phonon processes, after a fit of force constants to given forces (5 atoms, 2,475 three-phonon q-points): 3.0 min on 16 vCPUs (AMD EPYC).", "Together these used 14 vCPU-hours."]}}